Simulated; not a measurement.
{"formula": "CaAl2Si3O10·2H2O", "space_group": "Cc", "property": "elastic stiffness", "method": {"name": "r²SCAN, from the stresses under strains of about 1% with the atoms relaxed, at 0 K", "program": "dft", "known_error": "In our tests of r²SCAN on semiconductors and insulators without moments, the bulk modulus was typically 6% from the measured one (167 crystals), and the shear modulus 4%, mostly too high (57)."}, "notes": ["The constants are the independent ones, in Voigt's notation, with x along a and y in the plane of a and b.", "The first three moduli are a polycrystal's, as Hill's means of Reuss's and Voigt's bounds, and they give the sound speeds and the Debye temperature. The hydrostatic bulk modulus is a single crystal's, in the limit of zero pressure. The minimum conductivity is Cahill's estimate of what vibrations alone would carry in the same solid fully disordered, at high temperature, and isn't the crystal's.", "An elastically stable crystal can still have unstable vibrations.", "The remaining notes are on the crystal's structure and ground state.", "The gap in r²SCAN is typically 20 to 30% too narrow, by our tests."], "values": {"bulk_modulus_GPa": 55.4, "shear_modulus_GPa": 31.5, "young_modulus_GPa": 79.4, "poisson_ratio": 0.26, "elastically_stable": true, "elastic_constants_GPa": {"C11": 114, "C12": 39.8, "C13": 33.6, "C22": 82.2, "C23": 35.9, "C33": 97.5, "C44": 50.4, "C55": 26.4, "C66": 27.0, "C15": 4.9, "C25": 4.0, "C35": 13.7, "C46": 2.3}, "density_g_per_cm3": 2.24, "hydrostatic_bulk_modulus_GPa": 53.9, "bulk_modulus_bounds_GPa": [53.9, 56.9], "shear_modulus_bounds_GPa": [29.9, 33.1], "universal_anisotropy_index": 0.58, "bulk_over_shear_modulus": 1.76, "young_moduli_along_x_y_z_GPa": [91.7, 61.6, 74.0], "linear_compressibilities_along_x_y_z_per_TPa": [4.44, 7.31, 6.8], "longitudinal_sound_speed_km_per_s": 6.6, "transverse_sound_speed_km_per_s": 3.75, "mean_sound_speed_km_per_s": 4.17, "debye_temperature_K": 533, "minimum_lattice_thermal_conductivity_W_per_m_K": 1.4}, "structure": {"cell": {"a": 6.521, "b": 18.126, "c": 9.957, "beta": 109.11}, "sites": [["Ca", "4a", -0.0035, 0.1448, -0.0006], ["Al", "4a", 0.0667, 0.3398, 0.13], ["Al", "4a", 0.3847, 0.0834, 0.2643], ["H", "4a", 0.0082, 0.1358, 0.7163], ["H", "4a", 0.1192, 0.4559, 0.4871], ["H", "4a", 0.1972, 0.4135, 0.6331], ["H", "4a", 0.2447, 0.1092, 0.7923], ["Si", "4a", 0.1942, 0.2217, 0.367], ["Si", "4a", 0.267, 0.0294, 0.5211], ["Si", "4a", 0.3539, 0.3736, 0.9303], ["O", "4a", 0.0165, 0.0562, 0.4518], ["O", "4a", 0.1213, 0.1319, 0.81], ["O", "4a", 0.1497, 0.389, 0.789], ["O", "4a", 0.1813, 0.3038, 0.3013], ["O", "4a", 0.215, 0.161, 0.2516], ["O", "4a", 0.2307, 0.4228, 0.5452], ["O", "4a", 0.2639, 0.0512, 0.091], ["O", "4a", 0.2805, 0.3633, 0.0689], ["O", "4a", 0.3787, 0.023, 0.3983], ["O", "4a", 0.4013, 0.087, 0.6416], ["O", "4a", 0.4098, 0.2265, 0.5087], ["O", "4a", 0.4818, 0.2991, 0.91]], "relaxed_in": "r²SCAN", "starting_structure": "a calculated one from the Materials Project"}, "ground_state": {"method": "r²SCAN", "program": "dft", "energy_above_hull_meV_per_atom": 21, "magnetic_order": "none"}, "run_times": {"this_property": ["r²SCAN relaxation in a fixed cell for the elastic constants, 9 runs (44 atoms, 45 k-points): from 30 s (2 steps) to 79 s (6 steps) on 16 vCPUs (AMD EPYC), summing to 8.7 min."]}}